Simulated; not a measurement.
{"formula": "ZrFe4P12", "space_group": "Im-3", "property": "electric field gradients and quadrupole couplings", "method": {"name": "r²SCAN", "program": "dft", "known_error": "In our tests on 74 crystals, 83 quadrupole couplings of various elements lay typically 10% from the measured ones, and within 25% four times in five, though small ones can be far off."}, "notes": ["The gradients are for atoms at rest. Vzz is the tensor's principal value of largest size.", "The remaining notes are on the crystal's structure and ground state.", "r²SCAN puts the magnetic metals Cr, Fe and Co too low in energy beside many of their compounds, so one that has been made can seem unstable, most of all where that element is among its competing phases."], "caution": "Some of these results are doubtful; see the notes after them.", "values": {"sites": {"Zr": {"Vzz_1e21_V_per_m2": 0.0}, "Fe": {"Vzz_1e21_V_per_m2": 4.1, "asymmetry": 0.0, "Vzz_axis": "along ⟨111⟩"}, "P": {"Vzz_1e21_V_per_m2": -6.07, "asymmetry": 0.62}}}, "structure": {"cell": {"a": 7.72}, "sites": [["Zr", "2a", 0, 0, 0], ["Fe", "8c", 0.25, 0.25, 0.25], ["P", "24g", 0, 0.1485, 0.3479]], "relaxed_in": "r²SCAN", "starting_structure": "a calculated one from the Alexandria database"}, "ground_state": {"method": "r²SCAN", "program": "dft", "energy_above_hull_meV_per_atom": 68, "magnetic_order": "none"}, "notes_on_the_results": {"notes": ["Among the atoms of Fe, Vzz lies along 4 different directions.", "By Löwdin's projections, Fe's d orbitals hold 7.12 electrons, and dxy + dx²−y² − (dxz + dyz)/2 − dz² is +0.04, with z along the axis of Vzz. These counts move charge from anions to cations, so they compare only between sites with like neighbours, and to about 0.03 electron. A positive imbalance makes Vzz more positive, but uneven p orbitals, which aren't counted, often outweigh it.", "At P, a coarser mesh of k-points may change the gradient by up to a quarter, or by 0.04 × 10²¹ V/m² where it is small."]}, "run_times": {"this_property": ["r²SCAN single point with electric field gradients (17 atoms, 864 k-points): 11 s on 16 vCPUs (Intel Xeon).", "r²SCAN single point with electric field gradients (17 atoms, 8×8×8 k-mesh): 33 s on 4 vCPUs (Intel Xeon).", "r²SCAN single point (17 atoms, 8×8×8 k-mesh): 23 s on 4 vCPUs (Intel Xeon).", "Together these used 6.7 vCPU-minutes."]}}